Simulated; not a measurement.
{"formula": "La2Ag2O2TeSe", "space_group": "P4mm", "property": "point defect", "of": {"defect": "F on O's site"}, "method": {"name": "r²SCAN supercell at one k-point, searched from several starting structures in PBEsol, relaxed in VASP, given its energies by single points in our DFT code, corrected for its size, and set against HSE06's band edges", "program": "VASP 6.6.1 for the supercells' structures, with our DFT code for their energies, our DFT code for the band edges and the permittivity, and pydefect 0.10.1 for the correction", "known_error": "Twenty donors' levels were 0.15 eV from measured ones on average, but the seven deeper than 0.1 eV were 0.4 off and the worst 1.4; formation energies were 0.5 eV off for Schottky and Frenkel pairs, nearly all in halides, and a like calculation of neutral oxygen vacancies was 0.8 eV off. All those tests but the oxygen vacancies' had VASP's energies for the supercells, and not our DFT code's. The cells weren't relaxed again in our DFT code, which would usually change the energies only slightly."}, "notes": ["Charges from +1 to −1 were calculated, in a supercell of 64 atoms whose images lie 11.8 Å apart. There, at one mean-value k-point, away from Γ, VASP relaxed eleven defect structures with PBEsol, and then, with r²SCAN, the best at each charge that the defect held. A relaxation stops, often at its first step in the second functional, once it is predicted to gain under 4 meV more in the first or 8 meV in the second, and that gain is counted. One that runs out of steps may have up to 50 meV left. The size correction (after Kumagai and Oba) uses a static permittivity of 17 to 23 by axis.", "Only the nearest neighbours are listed, so longer bonds may be left out.", "The remaining notes are on the crystal's structure and ground state.", "r²SCAN puts Cu's and Ag's filled d levels too high, so such a compound's gap is typically 0.6 to 1.1 eV too narrow, and can close.", "With spin–orbit coupling a gap in r²SCAN is usually too narrow, so it needn't be nearer the real one than the gap without."], "structure": {"cell": {"a": 4.183, "c": 9.701}, "sites": [["Ag", "2c", 0.5, 0, 0], ["La", "1a", 0, 0, 0.3555], ["La", "1b", 0.5, 0.5, 0.5995], ["O", "2c", 0.5, 0, 0.4788], ["Te", "1a", 0, 0, 0.7943], ["Se", "1b", 0.5, 0.5, 0.1888]], "relaxed_in": "r²SCAN", "starting_structure": "a calculated one from the Open Quantum Materials Database"}, "values": {"host_band_gap_eV": 2.05, "stable_charges": [1, 0], "transition_levels": [{"charges": "+1/0", "above_valence_band_eV": 2.04, "below_conduction_band_eV": 0.01, "kind": "shallow donor"}], "formation_energy_with_fermi_level_at_valence_band_top_eV": {"+1": -0.44, "0": 1.59, "-1": 3.79}, "formation_energy_with_fermi_level_in_mid_gap_eV": 0.58, "growth_for_these_energies": {"favours_the_defect": "most", "chemical_potentials_from_elements_at_0_K_eV": {"F": -4.49, "O": -3.33}, "in_equilibrium_with": ["elemental Ag", "solid LaAgOSe from OQMD", "solid LaSeF from the Materials Project"]}}, "ground_state": {"method": "r²SCAN", "program": "our DFT code", "energy_above_hull_meV_per_atom": 3, "magnetic_order": "none"}, "notes_on_the_results": {"notes": ["Aligned by the mean electrostatic potential, HSE06's valence-band top lies 0.32 eV below r²SCAN's, and its conduction-band bottom 0.10 eV above r²SCAN's, whose gap is 1.62 eV with the supercell's settings. These values leave out spin–orbit coupling, which narrows the ground state's gap by 0.19 eV. Unless it is said below, a deep level stays put while those edges move, so its depth changes by that edge's shift.", "The formation energies and levels are from single points in our DFT code with r²SCAN, at the same k-point, on the structures that VASP relaxed: the perfect cell's and the defect's at charges of +1 and −1. The elements' energies are our DFT code's too, as the chemical potentials are. The structures, the spins, the orbitals that decide which states count and the band masses are VASP's. So are r²SCAN's own gap and band edges above.", "The level (+1/0) is shallow: no deeper state of its electron was found by a search that began in PBEsol, and a hydrogen-like model with a calculated band mass of 0.32 free-electron masses binds it by roughly 0.01 eV. No negative state was found to be stable in the gap (though the crossing (+1/−1) lies only 0.07 eV inside the conduction band).", "At a charge of +1, it has 4 La at 2.53 Å and 4 O at 2.91 Å, where O had 4 La at 2.40 Å and 4 O at 2.96 Å.", "At a charge of −1 it or the atoms near it can rearrange, but the best such structure that was found misses being stable by 0.14 eV where it comes nearest: it has 4 La at 2.45 to 2.56 Å and 2 O at 2.85 Å, where O had 4 La at 2.40 Å and 2 O at 2.96 Å, and 2 Ag atoms have moved 0.7 to 0.8 Å off their sites.", "These energies put the crystal 3 meV per atom above its competing phases of other formulas, which is within the functional's error, so it is taken as level with them, which narrows the chemical potentials' range or fixes them.", "F₂ and O₂ are taken as no richer than at 1000 K and 1 bar, and all else is at 0 K. With the Fermi level less than 0.44 eV above the valence-band top its energy is below zero, so it would form until it had pushed the Fermi level back."]}, "run_times": {"this_property": ["Our DFT code, r²SCAN single point (8 atoms, 64 k-points): 11 s on 4 vCPUs (AMD EPYC).", "Our DFT code, HSE06 single point with band energies (8 atoms, 64 k-points, bands at 1 k-point): 46 s on 16 vCPUs (AMD EPYC).", "Our DFT code, r²SCAN single point with band energies (8 atoms, 147 k-points, bands at 4 k-points): 12 s on 4 vCPUs (AMD EPYC).", "Our DFT code, r²SCAN DFPT Γ-point phonons, permittivity and Born charges with their ground state (8 atoms, 100 k-points, further k-points of its own for the field's response): 39 s on 16 vCPUs (AMD EPYC).", "pydefect, finite-size charge corrections, 14 runs: 2 s each on 4 vCPUs (AMD EPYC), summing to 28 s.", "Our DFT code, r²SCAN single point, 3 runs (64 atoms, 1 k-point): from 39 s (charged cell) to 44 s on 4 vCPUs (Intel Xeon), summing to 2.0 min.", "Its runs, timed or not, include those on the perfect crystal, and any on an element, but not those behind its hull of competing phases."]}}